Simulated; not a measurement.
{"formula": "Pd7Ga2Sn", "space_group": "I4/mmm", "property": "relaxed structure and formation energy", "method": {"name": "r²SCAN", "program": "dft", "known_error": "On alloys and other crystals with few anions or none in our tests, it missed measured formation enthalpies by 0.05 eV per atom and volumes by 1.5% on average. Its competing phases and elements may have used any of our builds. Put on one zero, their energies agreed within 0.13 meV per atom in nine of ten, but about one magnetic run in fifty ended in another state."}, "notes": ["A learned potential took the relaxation's first steps, and DFT finished it. No distortion of lower symmetry was looked for, except any that an order of spins or orbitals brings, so the crystal may be unstable against one.", "The values with spin–orbit coupling rest on a further run, with no atom moved. All the others leave it out.", "The hull is built from a list of measured and predicted phases of these elements, in the same method. Most of those were relaxed by a learned potential and then loosely by DFT, which in a few left the potential's cell as it was.", "In our tests the cohesive energies of 22 transition metals missed by 0.4 eV per atom on average, and a compound carries its elements' errors in proportion.", "The states at the Fermi level are averaged over about 0.1 eV.", "A label such as Pd1 counts that element's sites, in the structure's order.", "The formation energy is relative to fcc Pd (ferromagnetic in r²SCAN, unlike the real metal; the moments lower that metal by about 10 meV per Pd atom), α-Ga and grey Sn.", "Our list of phases has no other structure of this formula, so none was compared.", "r²SCAN puts grey tin, the reference for Sn, about 0.1 eV per atom too far below white tin, the metal (against the real difference in Mehl et al., arXiv:2010.07168). So a metal's formation energy can be about 0.1 eV too high for each Sn atom, as our fit to measured intermetallics also finds, with a wide scatter. That changes its energy above the hull only where elemental Sn is a competing phase."], "structure": {"cell": {"a": 4.065, "c": 19.564}, "sites": [["Pd", "2a", 0, 0, 0], ["Pd", "4d", 0, 0.5, 0.25], ["Pd", "8g", 0, 0.5, 0.0994], ["Ga", "4e", 0, 0, 0.1747], ["Sn", "2b", 0, 0, 0.5]], "relaxed_in": "r²SCAN", "before_relaxation": {"source": "a calculated one from the Alexandria database", "space_group": "I4/mmm", "cell": {"a": 4.109, "c": 19.711}, "sites": [["Pd", "2a", 0, 0, 0], ["Pd", "4d", 0, 0.5, 0.25], ["Pd", "8g", 0, 0.5, 0.0992], ["Ga", "4e", 0, 0, 0.1748], ["Sn", "2b", 0, 0, 0.5]]}}, "values": {"formation_energy_eV_per_atom": -0.529, "energy_above_hull_meV_per_atom": 58, "cohesive_energy_eV_per_atom": 4.29, "band_gap_eV": 0.0, "states_at_fermi_level_per_eV_per_atom": 0.24, "unenhanced_sommerfeld_coefficient_mJ_per_K2_per_mol_of_atoms": 0.56, "density_g_per_cm3": 10.3, "volume_Å3_per_atom": 16.17, "magnetic_order": "none", "formation_energy_with_spin_orbit_eV_per_atom": -0.524, "band_gap_with_spin_orbit_eV": 0.0, "states_at_fermi_level_with_spin_orbit_per_eV_per_atom": 0.24, "dimensions_of_bonding": 3, "is_polar": false, "nearest_neighbours_Å": {"Pd–Ga": 2.51, "Pd–Pd": 2.81, "Pd–Sn": 2.81}, "neighbours": {"Pd1": "8 Pd at 2.81 Å and 4 Sn at 2.87 Å [cuboctahedron]", "Pd2": "4 Ga at 2.51 Å and 6 Pd (4 at 2.87 and 2 at 2.95 Å)", "Pd3": "2 Ga at 2.51 Å (108° apart), 7 Pd (2 at 2.81, 4 at 2.87 and 1 at 2.95 Å) and 2 Sn at 2.81 Å", "Ga": "8 Pd at 2.51 Å [cube]", "Sn": "12 Pd (8 at 2.81 and 4 at 2.87 Å) [cuboctahedron]"}, "lowest_mixture_of_other_formulas": [{"formula": "Pd2Ga", "space_group": "Pnma", "share_of_atoms": 0.6, "formation_energy_eV_per_atom": -0.645, "structure_is_from": "the Materials Project"}, {"formula": "Pd3Sn", "space_group": "Pm-3m", "share_of_atoms": 0.4, "formation_energy_eV_per_atom": -0.5, "structure_is_from": "the Materials Project"}], "energy_above_that_mixture_meV_per_atom": 58}, "notes_on_the_results": {"notes": ["No lower state came from starting with parallel spins.", "Its electrons could fill whole bands, but these overlap the next by at least 1.72 eV."]}, "run_times": {"relaxation_and_ground_state": ["The learned potential PET-MAD, first guess at the structure, which DFT may not use (10 atoms): 14 s on 4 vCPUs (Intel Xeon).", "r²SCAN single point, 5 runs (10 atoms): from 15 s (64 k-points, spin-polarised) to 26 s (576 k-points) on 4 vCPUs (Intel Xeon), summing to 99 s.", "r²SCAN relaxation (10 atoms, 243 k-points, 4 steps): 21 s on 4 vCPUs (Intel Xeon).", "r²SCAN relaxation (10 atoms, 576 k-points, 5 steps): 9 s on 16 vCPUs (AMD EPYC).", "r²SCAN single point with band energies (10 atoms, 288 k-points, bands at 157 k-points): 15 s on 16 vCPUs (Intel Xeon).", "r²SCAN single point with density of states (10 atoms, 147 k-points, 1,176-point k-mesh for the density of states): 21 s on 4 vCPUs (Intel Xeon).", "r²SCAN+SOC single point with density of states (10 atoms, 147 k-points, 1,176-point k-mesh for the density of states): 17 s on 16 vCPUs (AMD EPYC).", "Together these used 21 vCPU-minutes."]}}